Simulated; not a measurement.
{"formula": "HfAl2", "space_group": "P6_3/mmc", "property": "relaxed structure and ground state", "method": {"name": "r²SCAN", "program": "ABINIT 10.8.3", "in_general": "The crystal is relaxed with density functional theory in ABINIT, a plane-wave PAW code, using r²SCAN, a meta-GGA functional, with spin. DFT starts from a learned potential's guess (PET-MAD or PET-OMat) where that lies near the starting structure, and from the starting structure too where the guess goes far. A few collinear magnetic orders are tried wherever a moment survives, and the relaxation keeps the starting symmetry unless such an order lowers it. All this is at 0 K, for perfectly ordered crystals, without zero-point energy, spin–orbit coupling, a Hubbard U or long-range dispersion forces. ABINIT's PAW files are the JTH set, which was made with PBE."}, "values": {"volume_Å3_per_atom": 17.1, "density_g_per_cm3": 7.52, "formation_energy_eV_per_atom": -0.515, "band_gap_eV": 0.0, "magnetic_order": "none"}, "structure": {"cell": {"a": 5.232, "c": 8.657}, "sites": [["Hf", "4f", "1/3", "2/3", 0.0641], ["Al", "2a", 0, 0, 0], ["Al", "6h", 0.8291, 0.6582, 0.25]], "relaxed_in": "r²SCAN", "starting_structure": "a calculated one from the Materials Project", "before_relaxation": {"space_group": "P6_3/mmc", "cell": {"a": 5.221, "c": 8.656}, "sites": [["Hf", "4f", "1/3", "2/3", 0.0648], ["Al", "2a", 0, 0, 0], ["Al", "6h", 0.8293, 0.6586, 0.25]]}}, "notes_on_the_results": {"notes": ["Relaxed HfAl₂: space group P6_3/mmc, 12 atoms in the primitive cell, 17.10 Å³ per atom, 7.52 g/cm³", "Neighbours: Hf has 12 Al (9 at 3.07 and 3 at 3.09 Å) and 4 Hf at 3.22 Å. Al1 has 6 Al at 2.66 Å and 6 Hf at 3.07 Å [icosahedron]. Al2 has 6 Al (2 at 2.55, 2 at 2.66 and 2 at 2.68 Å) and 6 Hf (4 at 3.07 and 2 at 3.09 Å) [icosahedron].", "Formation energy: −0.515 eV per atom, from hcp Hf (space group P6_3/mmc) and fcc Al (space group Fm-3m).", "Magnetism: no moments. No lower state came from starting with parallel spins.", "Band gap (r²SCAN): none, as the valence and conduction bands overlap, by at least 0.47 eV. The density of states at the Fermi level, averaged over about 0.1 eV, is 0.28 per eV per atom."]}, "run_times": {"this_calculation": ["ABINIT, r²SCAN single point, 4 runs (12 atoms): from 70 s (144 k-points, light settings) to 4.0 min (144 k-points, spin-polarised, light settings) on 16 vCPUs (AMD EPYC), summing to 8.2 min.", "The learned potential PET-OMat, finite-difference Hessian to precondition DFT's relaxation, 2 runs (12 atoms): 9 to 10 s each on 4 vCPUs.", "ABINIT, r²SCAN relaxation, 2 runs (12 atoms, 3 steps): 4.7 min (320 k-points) and 6.0 min (144 k-points) on 16 vCPUs (AMD EPYC).", "ABINIT, r²SCAN single point with band energies (12 atoms, 320 k-points, bands at 264 k-points): 5.8 min on 16 vCPUs (AMD EPYC).", "Together these used 6.6 vCPU-hours."]}}